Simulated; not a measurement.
{"formula": "Sr2O(SO4)", "space_group": "C2/m", "property": "spin–orbit splittings at the band edges", "method": {"name": "r²SCAN with spin–orbit coupling", "program": "dft", "known_error": "In our tests on 11 semiconductors with no atom heavier than tellurium, r²SCAN's split-off energies were typically 5% under the measured ones (in Carrier and Wei, arXiv:cond-mat/0403409), while its gaps are usually too narrow, and its spin splittings have had only one test against measurement (Sakano et al., arXiv:1205.3005)."}, "notes": ["The bands, and so the gap, were made self-consistent with spin–orbit coupling, with no atom moved.", "The crystal has an inversion, which with time reversal keeps every level twofold, so no band's spins are split.", "Coordinates of k are in the reciprocal axes of the conventional cell.", "The remaining notes are on the crystal's structure and ground state.", "The gap in r²SCAN is typically 20 to 30% too narrow, by our tests."], "structure": {"cell": {"a": 13.262, "b": 5.665, "c": 7.158, "beta": 113.62}, "sites": [["Sr", "4i", 0.0098, 0, 0.2553], ["Sr", "4i", 0.3497, 0, 0.8869], ["S", "4i", 0.3257, 0, 0.3553], ["O", "4g", 0, 0.2486, 0], ["O", "4i", 0.2126, 0, 0.3468], ["O", "4i", 0.4055, 0, 0.5693], ["O", "8j", 0.1593, 0.2858, 0.7534]], "relaxed_in": "r²SCAN", "starting_structure": "a calculated one from the Open Quantum Materials Database"}, "values": {"r²SCAN_gap_without_the_coupling_eV": 3.56, "r²SCAN_gap_with_the_coupling_eV": 3.56, "valence_top_at": "zone-boundary point k = (1, 0, −0.5)", "conduction_bottom_at": "Γ", "valence_spin_splitting_meV": 0, "valence_spin_splitting_coefficient_α_eV_Å": 0, "conduction_spin_splitting_meV": 0, "conduction_spin_splitting_coefficient_α_eV_Å": 0}, "ground_state": {"method": "r²SCAN", "program": "dft", "energy_above_hull_meV_per_atom": 78, "magnetic_order": "none"}, "notes_on_the_results": {"notes": ["Without the coupling, neither edge is a threefold level that lies clear of the other bands, so no split-off energy is given."]}, "run_times": {"this_property": ["r²SCAN+SOC single point with band energies (16 atoms, 48 k-points, with a search for the band edges over many further k-points): 15 s on 16 vCPUs (AMD EPYC)."]}}